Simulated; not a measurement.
{"formula": "SbP5O14", "space_group": "Pnma", "property": "electric field gradients and quadrupole couplings", "method": {"name": "r²SCAN", "program": "dft", "known_error": "In our tests on 74 crystals, 83 quadrupole couplings of various elements lay typically 10% from the measured ones, and within 25% four times in five, though small ones can be far off."}, "notes": ["The gradients are for atoms at rest. Vzz is the tensor's principal value of largest size. A coupling is the size of eQVzz/h, for the isotope's tabulated quadrupole moment Q (Stone, IAEA, INDC(NDS)-0833, 2021). A site's number counts its element's sites in the structure's order.", "Spin–orbit coupling is left out, which can move the gradients at and beside Sb. In our tests it moved some heavy elements' by next to nothing, and Bi's in Bi₂Se₃ by over half.", "The remaining notes are on the crystal's structure and ground state.", "The gap in r²SCAN is typically 20 to 30% too narrow, by our tests.", "With spin–orbit coupling a gap in r²SCAN is usually too narrow, so it needn't be nearer the real one than the gap without."], "caution": "The crystal's structure or ground state is in some doubt; see the notes after the results.", "values": {"sites": {"Sb": {"Vzz_1e21_V_per_m2": 5.1, "asymmetry": 0.29, "Vzz_axis": "at 89° to its shortest bond (to O)", "isotope": "121Sb", "quadrupole_coupling_size_MHz": 67.0, "highest_NQR_line_MHz": 19.8}, "P1": {"Vzz_1e21_V_per_m2": -8.28, "asymmetry": 0.46}, "P2": {"Vzz_1e21_V_per_m2": -6.05, "asymmetry": 0.21}, "P3": {"Vzz_1e21_V_per_m2": -7.62, "asymmetry": 0.62}, "O1": {"Vzz_1e21_V_per_m2": 8.32, "asymmetry": 0.25, "isotope": "17O", "quadrupole_coupling_size_MHz": 5.15, "highest_NQR_line_MHz": 1.53}, "O2": {"Vzz_1e21_V_per_m2": 11.1, "asymmetry": 0.05, "isotope": "17O", "quadrupole_coupling_size_MHz": 6.88, "highest_NQR_line_MHz": 2.06}, "O3": {"Vzz_1e21_V_per_m2": 7.99, "asymmetry": 0.08, "isotope": "17O", "quadrupole_coupling_size_MHz": 4.95, "highest_NQR_line_MHz": 1.48}, "O4": {"Vzz_1e21_V_per_m2": 13.8, "asymmetry": 0.36, "isotope": "17O", "quadrupole_coupling_size_MHz": 8.53, "highest_NQR_line_MHz": 2.5}, "O5": {"Vzz_1e21_V_per_m2": 14.3, "asymmetry": 0.26, "isotope": "17O", "quadrupole_coupling_size_MHz": 8.85, "highest_NQR_line_MHz": 2.62}, "O6": {"Vzz_1e21_V_per_m2": 10.6, "asymmetry": 0.14, "isotope": "17O", "quadrupole_coupling_size_MHz": 6.57, "highest_NQR_line_MHz": 1.96}, "O7": {"Vzz_1e21_V_per_m2": 13.8, "asymmetry": 0.36, "isotope": "17O", "quadrupole_coupling_size_MHz": 8.52, "highest_NQR_line_MHz": 2.5}, "O8": {"Vzz_1e21_V_per_m2": 9.26, "asymmetry": 0.19, "isotope": "17O", "quadrupole_coupling_size_MHz": 5.73, "highest_NQR_line_MHz": 1.71}}}, "structure": {"cell": {"a": 8.739, "b": 12.884, "c": 9.117}, "sites": [["Sb", "4c", 0.0207, 0.25, 0.083], ["P", "4c", 0.435, 0.25, 0.0056], ["P", "8d", 0.0029, 0.582, 0.2999], ["P", "8d", 0.248, 0.5652, 0.7721], ["O", "4c", 0.2768, 0.25, 0.9492], ["O", "4c", 0.4707, 0.25, 0.165], ["O", "8d", 0.0059, 0.6305, 0.156], ["O", "8d", 0.0296, 0.1536, 0.5641], ["O", "8d", 0.1248, 0.5026, 0.6755], ["O", "8d", 0.1511, 0.1161, 0.1617], ["O", "8d", 0.1559, 0.526, 0.3491], ["O", "8d", 0.1737, 0.6259, 0.8893]], "relaxed_in": "r²SCAN", "starting_structure": "a guess, made by putting other elements into another crystal's structure, and relaxing or resizing it with learned potentials"}, "ground_state": {"method": "r²SCAN", "program": "dft", "energy_above_hull_meV_per_atom": 0, "magnetic_order": "none"}, "notes_on_the_results": {"notes": ["By Löwdin's projections, Sb's p orbital along the axis of Vzz holds 0.45 electrons, and the two across it 0.45 each on average. These counts move charge from anions to cations, so they compare only between sites with like neighbours, and to about 0.03 electron. In our tests an imbalance of under 0.2 electron followed the gradient poorly.", "The remaining notes are on the crystal's structure and ground state.", "The ground state's band edges weren't searched for again with spin–orbit coupling, so its gap with that may be too wide."]}, "run_times": {"this_property": ["r²SCAN single point with electric field gradients (80 atoms, 36 k-points): 20 s on 16 vCPUs (AMD EPYC).", "r²SCAN single point (80 atoms, 36 k-points): 46 s on 16 vCPUs (AMD EPYC).", "Together these used 18 vCPU-minutes."]}}